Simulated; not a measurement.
{"formula": "YAuGeTe3", "space_group": "P2_1/m", "property": "Mössbauer parameters", "of": {"nucleus": "197Au"}, "method": {"name": "r²SCAN+rVV10", "program": "dft", "known_error": "Those of linear gold(I) were 11 to 38% too small, and those of square-planar gold(III) up to 1.9 mm/s off, most of all where the measured one is near zero."}, "notes": ["Spin–orbit coupling is left out, which can move the gradients at and beside Au and Te. In our tests it moved some heavy elements' by next to nothing, and Bi's in Bi₂Se₃ by over half.", "The remaining notes are on the crystal's structure and ground state.", "Without spin–orbit coupling, a narrow gap in r²SCAN+rVV10 of a compound of Sb, Te, Hg or Tl can be too wide as well as too narrow.", "With spin–orbit coupling a gap in r²SCAN+rVV10 is usually too narrow, so it needn't be nearer the real one than the gap without."], "values": {"sites": {"Au": {"isomer_shift_mm_per_s": null, "quadrupole_splitting_mm_per_s": 3.22, "Vzz_1e21_V_per_m2": 29.1, "asymmetry": 0.51, "Vzz_axis": "at 77° to its shortest bond (to Te)"}}}, "structure": {"cell": {"a": 8.353, "b": 4.267, "c": 10.179, "beta": 105.97}, "sites": [["Y", "2e", 0.231, 0.25, 0.178], ["Au", "2e", 0.628, 0.25, 0.5966], ["Ge", "2e", 0.8696, 0.25, 0.3054], ["Te", "2e", 0.0648, 0.25, 0.864], ["Te", "2e", 0.1976, 0.25, 0.4802], ["Te", "2e", 0.5215, 0.25, 0.8255]], "relaxed_in": "r²SCAN+rVV10", "starting_structure": "a calculated one from the Open Quantum Materials Database"}, "ground_state": {"method": "r²SCAN+rVV10", "program": "dft", "energy_above_hull_meV_per_atom": 113, "magnetic_order": "none"}, "notes_on_the_results": {"notes": ["The parameters are for atoms at rest. Velocities are for the γ ray of 77.3 keV. The splitting has the sign of eQVzz, for the ground level's tabulated quadrupole moment Q of +547 mb (Stone, IAEA, INDC(NDS)-0833, 2021).", "At Au the isomer shift comes out as +1.01 mm/s.", "By Löwdin's projections in the DFT code, Au's d orbitals hold 9.74 electrons, and dxy + dx²−y² − (dxz + dyz)/2 − dz² is −0.03, with z along the axis of Vzz. These counts move charge from anions to cations, so they compare only between sites with like neighbours, and to about 0.03 electron. A positive imbalance makes Vzz more positive, but uneven p orbitals, which aren't counted, often outweigh it.", "The isomer shift is against a source in Pt, from the density at the nucleus by a straight line that is fitted to the measured shifts of 12 sites. It misses those by nearly a fifth of their range, so the shift isn't given as a value."]}, "run_times": {"this_property": ["r²SCAN+rVV10 single point with electric field gradients (12 atoms, 120 k-points): 62 s on 4 vCPUs (Intel Xeon).", "r²SCAN+rVV10 single point (12 atoms, 120 k-points): 16 s on 16 vCPUs (AMD EPYC).", "Together these used 8.4 vCPU-minutes."]}}